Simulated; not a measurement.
{"formula": "Ac(CN2)I", "space_group": "P2_1/m", "property": "spin–orbit splittings at the band edges", "method": {"name": "r²SCAN with spin–orbit coupling", "program": "dft", "known_error": "In our tests on 11 semiconductors with no atom heavier than tellurium, r²SCAN's split-off energies were typically 5% under the measured ones (in Carrier and Wei, arXiv:cond-mat/0403409), while its gaps are usually too narrow, and its spin splittings have had only one test against measurement (Sakano et al., arXiv:1205.3005)."}, "notes": ["The bands, and so the gap, were made self-consistent with spin–orbit coupling, with no atom moved.", "The crystal has an inversion, which with time reversal keeps every level twofold, so no band's spins are split.", "The remaining notes are on the crystal's structure and ground state.", "The gap in r²SCAN is typically 20 to 30% too narrow, by our tests.", "With spin–orbit coupling a gap in r²SCAN is usually too narrow, so it needn't be nearer the real one than the gap without."], "structure": {"cell": {"a": 5.594, "b": 4.311, "c": 8.482, "beta": 98.64}, "sites": [["Ac", "2e", 0.1809, 0.25, 0.2088], ["C", "2e", 0.347, 0.25, 0.87], ["N", "2e", 0.1307, 0.25, 0.889], ["N", "2e", 0.5606, 0.25, 0.8561], ["I", "2e", 0.7372, 0.25, 0.4429]], "relaxed_in": "r²SCAN", "starting_structure": "a calculated one from the Alexandria database"}, "values": {"r²SCAN_gap_without_the_coupling_eV": 3.23, "r²SCAN_gap_with_the_coupling_eV": 3.02, "valence_top_at": "Γ", "conduction_bottom_at": "Γ", "valence_spin_splitting_meV": 0, "valence_spin_splitting_coefficient_α_eV_Å": 0, "conduction_spin_splitting_meV": 0, "conduction_spin_splitting_coefficient_α_eV_Å": 0}, "ground_state": {"method": "r²SCAN", "program": "dft", "energy_above_hull_meV_per_atom": 1, "magnetic_order": "none"}, "notes_on_the_results": {"notes": ["Without the coupling, neither edge is a threefold level that lies clear of the other bands, so no split-off energy is given."]}, "run_times": {"this_property": ["r²SCAN+SOC single point with band energies (10 atoms, 48 k-points, with a search for the band edges over many further k-points): 5.1 min on 16 vCPUs (Intel Xeon)."]}}